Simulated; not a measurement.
{"formula": "Rb3TiOF5", "space_group": "I4mm", "property": "Bader charges", "method": {"name": "r²SCAN, with Bader's analysis of the density", "program": "our DFT code", "known_error": "In our tests on over 100 crystals, our DFT code's and VASP's mean charges of an element differed by 0.01 e in the median, and by about 0.3 e at most, in perchlorates, where our DFT code's match a calculation with all the electrons."}, "notes": ["Sites are numbered by element in the order of the structure's list, and are given only where an element's atoms differ by 0.05 e or more.", "A Bader charge is not an oxidation state: in a salt it's usually smaller, and in an alloy it also counts how the atoms share the space.", "Our own script averages the atoms' charges, and gives any maximum of the density on a bond between two like atoms of a non-metal or metalloid to those atoms.", "The remaining notes are on the crystal's structure and ground state.", "In a wide-gap oxide of Ti, V, Nb, Ta, Mo or W, the gap in r²SCAN is typically 0 to 15% below the measured edge of absorption, by our tests."], "values": {"mean_charges_e": {"Rb": 0.91, "Ti": 2.4, "O": -1.12, "F": -0.8}, "charges_of_unlike_sites_e": {"F1": -0.84, "F2": -0.79}, "mean_basin_volumes_Å3": {"Rb": 26.6, "Ti": 6.8, "O": 19.0, "F": 16.5}}, "structure": {"cell": {"a": 6.41, "c": 9.167}, "sites": [["Rb", "2a", 0, 0, 0], ["Rb", "4b", 0, 0.5, 0.2382], ["Ti", "2a", 0, 0, 0.4863], ["O", "2a", 0, 0, 0.3007], ["F", "2a", 0, 0, 0.7152], ["F", "8c", 0.2114, 0.2114, 0.5128]], "relaxed_in": "r²SCAN", "starting_structure": "a calculated one from the Open Quantum Materials Database"}, "ground_state": {"method": "r²SCAN", "program": "our DFT code", "energy_above_hull_meV_per_atom": 0, "magnetic_order": "none"}, "run_times": {"this_property": ["Our DFT code, r²SCAN single point with Bader charges (10 atoms, 200 k-points): 18 s on 4 vCPUs (Intel Xeon)."]}}